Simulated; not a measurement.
{"formula": "YScAl4", "space_group": "F-43m", "property": "surface energy and work function", "of": {"face": "(1 0 0)", "termination": "half a plane of Y, with 2 Al at 0.96 Å beneath it as cut"}, "method": {"name": "r²SCAN on a slab", "program": "dft", "known_error": "In our r²SCAN tests, work functions were 0.2 eV too low on average and up to 0.7 (37 faces of 16 crystals), and five elements' mean surface energies within 21% of measurement; compounds' are untested."}, "notes": ["The surface stress is rough: in our test on one face of a metal, it went from 0.8 to 1.9 N/m with the mesh and the thickness.", "The cut leaves half of one plane on each side, and a face that ends in a whole plane can have very different values.", "The cut breaks 20.2 Y–Al (3.20 Å), 13.4 Al–Al (2.72 Å), 13.4 Sc–Al (3.20 Å) and 6.7 Y–Sc (3.34 Å) bonds per nm², for the two new faces together.", "The slab is bare and stoichiometric. A learned potential (PET-OMat) chose its cut and starting positions, from which r²SCAN relaxed it. A reconstruction may have been missed, and no other thickness was tried."], "values": {"surface_energy_J_per_m2": 1.51, "work_function_eV": 3.24, "tensile_surface_stress_averaged_over_directions_N_per_m": 1.5, "outer_atoms_move_out_from_slab_middle_A": {"Y": -0.02}}, "structure": {"cell": {"a": 7.712}, "sites": [["Y", "4a", 0, 0, 0], ["Sc", "4c", 0.25, 0.25, 0.25], ["Al", "16e", 0.6248, 0.6248, 0.6248]], "relaxed_in": "r²SCAN", "starting_structure": "a calculated one from the Alexandria database", "slab": {"atoms": 48, "thickness_A": 15.4, "surface_cell": {"a": 7.71, "b": 7.71, "gamma": 90.0}}}, "ground_state": {"method": "r²SCAN", "program": "dft", "energy_above_hull_meV_per_atom": 11, "magnetic_order": "none"}, "notes_on_the_results": {"notes": ["Another cut of this face gives 1.59 J/m², as the mean of its two sides.", "Another cut of this face gives 1.47 J/m²."]}, "run_times": {"this_property": ["The learned potential PET-OMat, first guess at the structure, which DFT may not use (6 atoms): 9 s on 4 vCPUs (AMD EPYC).", "The learned potential PET-OMat, screening and relaxations of candidate slabs, 3 runs (at most 112 atoms): from 41 s (1 face) to 2.0 min (7 faces) on 16 vCPUs (AMD EPYC), summing to 3.4 min.", "r²SCAN relaxation in a fixed cell, 7 runs (cell with vacuum): from 8 s (18 atoms, 49 k-points, 4 steps) to 40 s (48 atoms, 25 k-points, 5 steps) on 16 vCPUs, summing to 3.0 min.", "r²SCAN single point, 8 runs: from 7 s (18 atoms, 100 k-points, cell with vacuum) to 59 s (30 atoms, 80 k-points, cell with vacuum) on 16 vCPUs, summing to 3.6 min.", "r²SCAN single point, 3 runs (6 atoms): from 52 s (1,500 k-points) to 64 s (1,920 k-points) on 4 vCPUs (Intel Xeon), summing to 2.9 min.", "Together these used 2.9 vCPU-hours.", "These runs were for 7 cuts of its faces together."]}}